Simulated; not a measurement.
{"step": "Sc(Me-amd)Cp2* + H* → Sc(Me-amd)(Cp)* + CpH*", "covered_by": "H*, 14 in the cell, or 6.9 a nm²", "abbreviations": {"Me-amd": "N,N'-dimethylacetamidinate, C4H9N2", "CpH": "cyclopentadiene, C5H6", "Cp": "cyclopentadienyl, C5H5"}, "face": "Al₃Sc(111)", "about": "Part of a network of reactions for the thermal atomic layer deposition of Al3Sc on itself. The slab was cut from the crystal at rev-vdW-DF2's lattice (a = 4.094 Å), and is 7.3 Å thick, with its lowest 50% of atoms held and Al and Sc outermost. In rev-vdW-DF2 it had the lowest surface energy of 9 endings of 5 low-index faces that aren't polar, each in its smallest cell, at chemical potentials midway between those of the film's equilibria with its two neighbouring solids. In rev-vdW-DF2's tests of this slab with Cl, CO and an adatom, a finer k-mesh than the energies' moved an energy of adsorption by up to 0.03 eV (2.3%), a wider cell (where the site was the same) by 0.04 eV (2.8%), and more held layers by 0.11 eV (7.6%), where the percentages are of those energies' mean size.", "method": "Plane-wave PAW DFT in our DFT code. rev-vdW-DF2 made the structures and vibrations, from starts that learned potentials proposed, and r²SCAN+rVV10, optB88-vdW and RPBE are single points on those structures. optB88-vdW is close kin to rev-vdW-DF2, so their agreement shows little. RPBE has no dispersion, so it binds large fragments too weakly, to the slab and to each other. A star marks what is adsorbed. Energies are electronic, with no zero-point energy unless they say so. PET-MAD ran with D3 dispersion. The slab is Al84Sc28, with its lowest 56 atoms held, in a cell of 2.03 nm² by 27.5 Å, with a dipole correction. Its k-mesh is 2×2 shifted for structures and 2×2 shifted for energies, which are extrapolated from a Gaussian smearing of 0.2 eV. Each energy had a search for lower electronic states. rev-vdW-DF2's also tested for a magnet, and the other methods have spin only where it found one. In a bond or a structure the slab's atoms are marked (s) and the layer's (l), and z is from the slab's highest atom under the layer alone. Atoms count as bonded within 1.22 times the sum of their covalent radii plus 0.1 Å, and hollows of different stacking aren't told apart. Wavenumbers are with the slab held still, so by the reduced mass the stretch of a bond to one of its atoms is too low, by up to about half where that atom is much the lighter. The layer is held still too, so the stretch of a heavy atom's bond to one of its light atoms can be several times too low. The layer's copies are spectators, and whatever the equation names is added to them. Every structure has that same count, which stay whole on the slab but are arranged anew, and its energy is taken against the layer alone, as its own search arranged it, which needn't be the lowest way. What is added can squeeze the spectators into the rest of a small cell, which can cost more than on a wide face at this coverage. Only a metal atom that is added, bare or in a complex, may bond to spectators, and not if one of its ligands is their like. Any other bond to one counts as another species, and so as another step. Whether such a layer would form, or last at a process's temperature, isn't tested here. Each reactant and product is at its lowest found, in a cell of its own with the whole layer. But Sc(Me-amd)Cp2* was sought by landing the free molecule, so a lower form may lie behind a barrier. A path may pass through such a form, and the values still count from the given one.", "the_layer_alone_in_rev-vdW-DF2": {"copies_by_their_bonds": {"H to 2 Al and 1 Sc": 14}}, "search": "The learned potential PET-MAD began 64 scans, tried tops in 96 further arrangements of the spectators, and refined the lowest. DFT tried 4 of its lowest paths, and a lower one may exist. Moves between sites, of the spectators too, are taken to be faster than the step.", "known_errors": ["Against 15 barriers of small molecules on Ru, Rh, Ir and NiAl, derived from measurements (three are those of functionals that match molecular beams, one of them RPBE), the mean absolute error was 0.41 eV (46% of the mean size) in rev-vdW-DF2, 0.50 (55%) in r²SCAN+rVV10, 0.35 (39%) in optB88-vdW and 0.16 (18%) in RPBE. On average rev-vdW-DF2 put the 7 from the gas 0.56 eV (77%) too low, the 5 splittings on the surface 0.29 eV (31%) too low and the 3 recombinations 0.28 eV (22%) too high. In rev-vdW-DF2, 29 differences between them of over 0.2 eV (0.87 on average) were 58% off, and 86% had the right sign. So rev-vdW-DF2 missed our pass mark (0.2 eV and 25%, with differences under 50% off and 85% right in sign). RPBE met it. Trends between faces are barely tested. No measured case had a halogen, a precursor or a large ligand, or was on Mo or a silicide.", "In all 26 whole reactions that were checked against tabulated enthalpies (of metal halides, carbonyls and RuO₄), all four methods put the way from the gaseous precursor to the film too far uphill, by a mean 1.6 to 1.9 eV a molecule (47% to 57% of the mean size). Their spread doesn't show this error, and how it's shared among the steps is unknown.", "That check is of clean faces. Among spectators only two values were checked, water's binding among O on Ru and CO's barrier to burning among O on Rh (with 0.44 of a layer, against the measured 0.5), and the mean absolute error was 0.18 eV (20% of the mean size) in rev-vdW-DF2, 0.33 (37%) in r²SCAN+rVV10, 0.18 (21%) in optB88-vdW and 0.27 (30%) in RPBE. These are too few for a pass.", "A lower arrangement may exist. A fragment that is no step's reactant has seldom had such a start.", "Of 161 random states and tops on covered faces, a search twice as long from another seed found one lower by over 0.1 eV for 29 (18%), by 1.12 eV at most, and only a higher one for 25. It found one for 1 of the 2 that had none.", "In 14 random cases with no spin in the narrower cells, VASP's r²SCAN+rVV10 gave the saddles' heights over their two ends within 0.008 eV of this program's on average (1.0% of their mean size), and 0.04 eV at worst."], "outcome": "The top is a saddle that was converged on DFT's forces, with a negative curvature along its mode. DFT relaxations from its two sides gave the structures before and after it. Those could stop at 0.05 eV/Å, so either may be a shelf and no true minimum. It's the highest point of a path of several stages, not all of which DFT followed. The saddle's mode hardly changes the reacting Sc–C or C–H distance, so it's mainly another motion, such as a turn, a slide or an approach to the slab.", "top_above_the_reactants_eV": {"covered": {"rev-vdW-DF2": 1.58, "r²SCAN+rVV10": 1.8, "optB88-vdW": 1.63, "RPBE": 1.49, "range": "0.31 eV, 19% of their mean size (0.22 eV without RPBE)"}}, "rates": {"about": "By transition-state theory, at kT/h over the highest in free energy of the top and the two sides, with no tunnelling, diffusion or count of equivalent paths. Where two fragments meet, a constant is per site, and is to be multiplied by both coverages. The adsorbate's atoms vibrate harmonically on a rigid slab, with imaginary modes and those under 50 cm⁻¹ raised to that, which understates the entropy of what is loosely bound. They leave out the layer's own vibrations and the entropy of its arrangements. The products apart have no energy here, so no rise to them is counted.", "°C": [200, 300, 400], "forward": {"rev-vdW-DF2_zero_point_change_to_the_top_eV": 0.02, "rev-vdW-DF2_prefactor_over_the_top_at_300_°C_per_s": "7.7e+12", "log10_rate_constant_per_s": {"rev-vdW-DF2": [-4.2, -1.2, 0.9], "r²SCAN+rVV10": [-6.5, -3.1, -0.7], "optB88-vdW": [-4.7, -1.6, 0.6], "RPBE": [-3.2, -0.4, 1.6], "range": [3.3, 2.7, 2.3], "range_without_RPBE": [2.3, 1.9, 1.6]}}}, "in_rev-vdW-DF2": {"apart": {"Sc(Me-amd)Cp2*": "C to 1 Sc", "H*": "H to 2 Al and 1 Sc"}, "along_the_path": {"before": {"eV_against_the_top_on_the_structures_mesh": -1.31, "parting_Sc1–C31_Å": 2.48, "forming_C33–H37_Å": 2.87, "bonded": "C to 1 Sc; H to 2 Al and 1 Sc"}, "top": {"eV_against_the_top_on_the_structures_mesh": 0.0, "parting_Sc1–C31_Å": 2.52, "forming_C33–H37_Å": 1.2, "bonded": "C to 1 Sc"}, "after": {"eV_against_the_top_on_the_structures_mesh": -0.52, "parting_Sc1–C31_Å": 2.58, "forming_C33–H37_Å": 1.11, "bonded": "C to 1 Sc; C to 1 Al and 1 Sc"}}, "at_the_top": {"bonds_to_the_slab_Å": {"C31–Sc(s)": [2.82]}, "own_bonds_Å": {"Sc1–N6": 2.16, "C2–N6": 1.45, "Sc1–C7": 2.58, "N6–C7": 1.34, "C7–C8": 1.5, "Sc1–N12": 2.16, "C7–N12": 1.34, "N12–C13": 1.45, "Sc1–C17": 2.5, "Sc1–C19": 2.48, "C17–C19": 1.42, "Sc1–C21": 2.47, "C19–C21": 1.42, "Sc1–C23": 2.48, "C21–C23": 1.42, "Sc1–C25": 2.5, "C17–C25": 1.42, "C23–C25": 1.42, "Sc1–C27": 2.56, "Sc1–C29": 2.53, "C27–C29": 1.44, "Sc1–C31": 2.52, "C29–C31": 1.41, "Sc1–C33": 2.76, "C31–C33": 1.49, "Sc1–C35": 2.56, "C27–C35": 1.39, "C33–C35": 1.48, "C33–H37": 1.2}, "bader_charge_e": 0.04, "bader_charges_e": {"Sc1": 1.78, "C2": 0.36, "N6": -1.2, "C7": 0.98, "C8": -0.0, "N12": -1.2, "C13": 0.36, "C17": -0.16, "C19": -0.13, "C21": -0.14, "C23": -0.17, "C25": -0.14, "C27": -0.14, "C29": -0.17, "C31": -0.23, "C33": -0.07, "C35": -0.15}, "work_function_eV": {"the_layer_alone": 4.2, "with_it": 3.63}, "wavenumbers_cm-1": "83i 13 26 29 40 40 46 52 63 65 72 87 115 123 127 143 149 185 211 218 232 257 264 277 287 337 343 376 377 532 542 559 573 605 609 634 698 759 763 769 776 789 790 811 818 833 834 853 869 870 926 946 947 984 1003 1005 1008 1028 1044 1051 1052 1058 1071 1077 1085 1110 1123 1136 1201 1223 1237 1249 1257 1341 1352 1354 1361 1365 1377 1396 1411 1419 1427 1430 1436 1441 1443 1446 1449 1465 1499 1702 2874 2875 2903 2917 2920 2964 2995 2996 3005 3049 3116 3118 3121 3127 3132 3137 3139 3140 3153", "to_the_nearest_spectators_Å": ["H14–H(l) 2.96", "H30–H(l) 3.05", "H4–H(l) 3.07"]}}, "notes": ["Some of the clean face's values are from a cell of another width.", "The clean face's top is no saddle."], "doubts": ["Some of these results are doubtful; see the notes after them."], "notes_on_the_results": {"doubts": ["Past the top the new bond has formed, but the products are still joined. DFT didn't follow the rest of the way, so the barrier may be too low."]}, "run_times": ["a search for a fragment's layers with the learned potential PET-MAD (160 atoms): 3,886 s on 16 vCPUs (AMD EPYC).", "anneals by molecular dynamics, and relaxations with a learned potential, and not DFT (126 atoms): 134 s on one shared H100.", "relaxations with a learned potential, and not DFT (126 atoms): 1 s on one shared H100.", "rev-vdW-DF2 relaxation of a slab in our DFT code, 5 runs (126 atoms): 63 to 118 s each on 16 vCPUs (AMD EPYC, Intel Xeon).", "rev-vdW-DF2 single point on a slab in our DFT code, with a search for lower electronic states, 4 runs (126 to 163 atoms): 46 to 417 s each on 16 vCPUs (AMD EPYC, Intel Xeon).", "a search for a fragment's poses with the learned potential PET-MAD (148 atoms): 2,035 s on 16 vCPUs (AMD EPYC).", "a search for a step's saddles with the learned potential PET-MAD, 2 runs (149 to 163 atoms): 6,894 to 11,918 s each on 16 vCPUs (AMD EPYC, Intel Xeon).", "a search for a fragment's poses among spectators with the learned potential PET-MAD (162 atoms): 736 s on 16 vCPUs (AMD EPYC).", "rev-vdW-DF2 search for a saddle and its ends in our DFT code, with the learned potential PET-MAD choosing the steps (163 atoms): 14,684 s on 16 vCPUs (Intel Xeon).", "r²SCAN+rVV10 single point on a slab in our DFT code, with a search for lower electronic states, 2 runs (126 to 163 atoms): 152 to 405 s each on 16 vCPUs (AMD EPYC, Intel Xeon).", "optB88-vdW single point on a slab in our DFT code, with a search for lower electronic states, 2 runs (126 to 163 atoms): 50 to 59 s each on 16 vCPUs (AMD EPYC, Intel Xeon).", "RPBE single point on a slab in our DFT code, with a search for lower electronic states, 2 runs (126 to 163 atoms): 40 to 65 s each on 16 vCPUs (AMD EPYC, Intel Xeon).", "rev-vdW-DF2 force constants of an adsorbate by finite differences in our DFT code, 7 runs (163 atoms): 825 to 3,171 s each on 16 vCPUs (AMD EPYC, Intel Xeon)."]}